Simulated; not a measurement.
{"property": "migration barrier of a dopant or an impurity", "host": "TiO2", "host_structure": "rutile", "guest": "Cl", "defect": "interstitial Cl", "charge": -1, "unpaired_electrons": 0, "choice_of_charge": "A rough first look in r²SCAN tried the charges +1 and −1. This one was taken as the lowest of those over part of the gap. It needn't be the stable one at a given Fermi level.", "definition": "The highest point of the lowest path that was found on which the guest can travel without end in at least one direction, counted from the defect's lowest form (a form is a relaxed local minimum), at a fixed charge and spin. As for diffusion in equilibrium, the path needn't pass through that form, though a guest that starts there has to get out of it first. The guest may take a host atom's site while that atom stays beside it (within 3.3 Å for the lowest form, unless the path has a lower one, and about 4.5 Å on the way, or 0.3 Å more in the larger cell). It leaves out the energy to form the defect, and any trapping at others.", "method": "Plane-wave PAW DFT in our DFT code, on the host's r²SCAN lattice, with the supercell fixed and all atoms free. Forms were relaxed from many starts and joined by climbing-image elastic bands, in r²SCAN at 420 eV, in 72 sites with one mean-value k-point. The search then went on from its low forms and hops in 270 sites with one mean-value k-point. In all it took 148 relaxations and 88 bands in r²SCAN. r²SCAN's barrier is from single points on the deciding structures, at 520 eV with 2×2×2 k-points. HSE06's adds to each of those the change from r²SCAN to HSE06 in the 72-site cell, where both relaxed the forms and the bands. HSE06 had no search of its own. The barrier has no spin polarisation. Single points at 420 eV, with the searches' k-points, then tested the lowest form and the highest saddle against r²SCAN's triplet and, if that lay under 2.5 eV above, against a start with opposite spins. Warnings about magnetism can come from those. A charged cell has a uniform background, and no correction, which would nearly cancel in a barrier. There is no zero-point, thermal, spin–orbit or added dispersion term.", "known_errors": "Against measured barriers of interstitials, r²SCAN missed 13 in covalent semiconductors, mostly silicon, by 0.11 eV on average (at worst 0.75 too low); 5 of H, Li and He in TiO₂, SnO₂ and In₂O₃ by 0.42 eV on average (at worst 1.15 too low); and 10 loosely measured ones, most in nitrides, by 0.43 eV on average (at worst 1.15 too low). HSE06 did about as well. None was of a halogen or in HfO₂, ZrO₂ or Al₂O₃, and a measured barrier can include trapping or be along a harder direction. The search can miss a lower form or path. A second one, with other random starts and twice the effort, moved 3 of 97 barriers by over 0.1 eV. VASP, on the same structures, came within 0.02 eV of 18 r²SCAN barriers of closed-shell defects in hosts with a gap, on average, and 0.11 at worst.", "doubts": ["Some of these results are doubtful; see the notes after them."], "migration_barrier_eV": {"r2SCAN": 1.44, "HSE06": 1.44}, "r2SCAN_barrier_is_for_travel": "in all three dimensions", "directions": {"about": "These are r²SCAN's as relaxed, and those by extent count from form A. Directions and planes are in the conventional cell, and stand for their equivalents, which together may span more dimensions than one path does. All but the lowest had a lighter search, and so are upper bounds.", "r2SCAN_barriers_by_extent_of_travel_eV": {"in all three dimensions": 1.44}, "if_it_never_rests_on_a_host_site": {"r2SCAN_barrier_eV": 0.83, "from_a_form_whose_r2SCAN_energy_is_eV": 0.61, "which_is": "Cl 1.0 Å from a site of O, with a displaced O atom 2.3 Å from it. Nearest to the guest are 6 O at 2.32 to 2.56 Å, 3 Ti at 2.37 to 2.39 Å, 1 Ti at 2.81 Å and 1 O at 2.89 Å."}}, "path": {"about": "Structures and energies here are r²SCAN's as relaxed, before the final single points, and energies count from form A. A letter stands for all of a form's copies by symmetry, and a hop may be taken either way. Up to five of the lowest forms are listed, with those on the path. Other atoms than those named may lie well off their sites.", "forms": {"A": {"r2SCAN_energy_eV": 0.0, "is": "Cl on a site of O, with a displaced O atom 3.6 Å from it. Nearest to the guest are 3 Ti at 2.32 to 2.35 Å and 7 O at 2.69 to 2.88 Å."}, "B": {"r2SCAN_energy_eV": 0.08, "is": "Cl on a site of O, with a displaced O atom 3.8 Å from it. Nearest to the guest are 3 Ti at 2.33 to 2.36 Å and 6 O at 2.66 to 2.83 Å."}, "C": {"r2SCAN_energy_eV": 0.21, "is": "Cl on a site of O, with a displaced O atom 3.1 Å from it. Nearest to the guest are 3 Ti at 2.31 to 2.33 Å and 7 O at 2.69 to 2.85 Å."}, "D": {"r2SCAN_energy_eV": 0.42, "is": "Cl on a site of O, with a displaced O atom 2.8 Å from it. Nearest to the guest are 3 Ti at 2.31 Å and 8 O at 2.76 to 2.86 Å."}, "E": {"r2SCAN_energy_eV": 0.47, "is": "Cl 0.3 Å from a site of O, with a displaced O atom 3.9 Å from it. Nearest to the guest are 3 Ti at 2.33 to 2.38 Å and 8 O at 2.63 to 2.91 Å."}, "F": {"r2SCAN_energy_eV": 0.61, "is": "Cl 1.0 Å from a site of O, with a displaced O atom 2.3 Å from it. Nearest to the guest are 6 O at 2.32 to 2.56 Å, 3 Ti at 2.37 to 2.39 Å, 1 Ti at 2.81 Å and 1 O at 2.89 Å."}, "G": {"r2SCAN_energy_eV": 1.42, "is": "Cl between the sites. Nearest to the guest are 4 O at 2.34 Å, 4 Ti at 2.44 to 2.45 Å and at least 4 O at 2.80 Å."}, "H": {"r2SCAN_energy_eV": 2.9, "is": "Cl between the sites, with a displaced Ti atom 3.0 Å from it. Nearest to the guest are 1 O at 1.71 Å and 1 O at 2.01 Å."}}, "hops": [{"hop": 1, "between": ["E", "C"], "largest_moves": "O by 2.2 Å, O by 1.4 Å, O by 1.0 Å and Cl by 0.4 Å", "r2SCAN_energies_along_it_eV": [0.47, 0.61, 1.05, 0.95, 0.87, 0.68, 0.21]}, {"hop": 2, "between": ["E", "A"], "largest_moves": "O by 1.7 Å, O by 1.0 Å and Cl by 0.6 Å", "r2SCAN_energies_along_it_eV": [0.48, 0.64, 0.67, 0.7, 0.52, 0.28, 0.0]}, {"hop": 3, "between": ["B", "A"], "largest_moves": "O by 1.8 Å, O by 1.0 Å and Cl by 0.5 Å", "r2SCAN_energies_along_it_eV": [0.08, 0.5, 0.85, 0.74, 0.39, 0.0]}, {"hop": 4, "between": ["B", "F"], "largest_moves": "O by 1.7 Å and Cl by 0.7 Å", "r2SCAN_energies_along_it_eV": [0.08, 0.29, 0.62, 0.79, 0.95, 0.7, 0.61]}, {"hop": 5, "between": ["F", "F"], "largest_moves": "Cl by 1.8 Å, O by 1.2 Å and O by 1.2 Å", "r2SCAN_energies_along_it_eV": [0.61, 0.78, 1.21, 1.44, 0.96, 0.61], "is_the_highest": true}], "a_sequence_of_hops_that_repeats": [1, 2, 3, 4, 5, 4, 3, 2, 1], "at_the_highest_saddle": "Nearest to the guest are 2 Ti at 2.30 to 2.33 Å, 6 O at 2.40 to 2.70 Å and 1 Ti at 2.81 Å.", "in_HSE06": "Its value is from another path than this one, which comes close in r²SCAN."}, "r2SCAN_as_relaxed_by_sites_in_the_supercell_eV": {"72": 1.02, "270": 1.44, "72, for the larger cell's form and saddle": 1.13}, "structures": {"about": "The cells are the host's r²SCAN ones. The atoms are those within 4.5 Å of the guest, in Å from it, as r²SCAN relaxed them. The saddle needn't lie beside the lowest form.", "space_group": "P4_2/mnm (136)", "conventional_cell_ang": [[4.597, 0.0, 0.0], [0.0, 4.597, 0.0], [0.0, 0.0, 2.953]], "supercell_ang": [[13.791, 0.0, 0.0], [0.0, 13.791, 0.0], [0.0, 0.0, 14.767]], "lowest_form": ["Cl 0.00 0.00 0.00", "Ti -1.34 1.90 -0.03", "Ti 1.36 -1.01 1.63", "Ti 1.37 -1.02 -1.62", "O 2.02 -1.79 0.01", "O -2.19 0.65 1.52", "O -2.30 0.82 -1.31", "O -0.23 -2.32 1.51", "O -0.25 -2.33 -1.52", "O -0.37 2.37 -1.52", "O -0.35 2.41 1.53", "O 0.21 0.01 2.95", "O 0.33 0.06 -2.94", "O 2.52 0.49 1.50", "O 2.55 0.47 -1.47", "O -2.57 -1.70 -0.02", "Ti -1.09 -3.19 -0.01", "Ti -1.31 1.11 -2.90", "O 1.96 2.81 0.01", "Ti -1.20 1.39 2.92", "O -1.95 -0.85 -2.88", "Ti 3.43 1.47 0.00", "Ti -3.44 -0.87 -1.49", "Ti -3.49 -0.78 1.45", "O -2.69 3.06 0.04", "O 2.03 -1.80 3.09", "O 2.05 -1.82 -3.07", "Ti 1.13 3.73 -1.49", "Ti 1.14 3.81 1.50", "O -2.58 -1.73 2.95", "Ti -1.46 -2.85 -2.93", "O -4.42 0.06 0.02", "Ti -1.22 -3.10 2.94"], "highest_saddle": ["Cl 0.00 0.00 0.00", "Ti -0.23 -2.18 -0.71", "Ti 2.16 0.38 0.77", "O 0.85 2.05 0.90", "O 2.11 -0.92 -0.79", "O -1.82 1.49 -0.77", "O -1.57 -1.67 0.96", "O -1.15 -1.06 -2.17", "O 1.21 -0.55 2.36", "Ti -2.65 0.40 0.84", "O 0.70 1.81 -2.14", "Ti -0.24 2.86 -0.70", "Ti -0.29 -1.90 2.27", "O -1.57 1.24 2.23", "O 0.72 -2.81 0.80", "Ti 2.14 0.40 -2.21", "Ti -2.52 0.48 -2.12", "O 2.95 1.39 -0.65", "Ti -0.17 2.68 2.25", "O -3.40 -0.51 -0.68", "O 0.68 -2.85 -2.19", "O 1.20 -0.50 -3.59", "O 3.61 -0.90 0.99", "O -1.58 -3.44 -0.77", "O -1.13 3.61 0.81", "O 3.00 1.29 2.31", "O -1.13 -1.03 3.76", "Ti -0.29 -1.86 -3.61", "O -1.61 1.30 -3.63", "O -3.48 -0.45 2.30", "O 0.69 1.81 3.77", "Ti 2.09 0.34 3.72", "O 1.17 4.16 -0.68", "O -1.07 3.65 -2.16", "O -3.94 1.77 0.82", "Ti 4.00 -1.72 -0.71", "O 3.71 -0.84 -2.39"]}, "notes_on_the_results": {"doubts": ["r²SCAN's barrier changed by +0.42 eV from the smaller supercell to the larger, so it may not be converged in the cell's size.", "In r²SCAN another form that isn't compact lies up to 0.5 eV below the one that the barrier counts from. It isn't the zero here, so the barrier may be too low by that much, or the defect may break up before it travels."]}, "warnings_in_any_run_including_those_set_aside": {"cutoff_below_recommended": "The cutoff of 420 eV is below the recommended 500 eV.", "changed_orbitals": "An atom's p, d or f electrons moved to other orbitals or atoms between two SCF runs.", "neb_end_point": "The last end point is at least 0.042 eV higher than another geometry on the same side of the energy maximum, so the barrier from this end point is underestimated.", "barrier_in_doubt": "The path is highest at an end point, so it has no barrier, to the accuracy of force_tolerance.", "neb_electronic_states": "The barrier may be based on energies from two different electronic states.", "lost_moment": "An atom or the cell lost its initial magnetic moment.", "no_starting_moments": "The calculation may have missed a lower-energy magnetic state."}, "run_times": ["a first look at one charge, with several r²SCAN relaxations side by side, in our DFT code (73 atoms): 222 s on 16 vCPUs (AMD EPYC).", "a stretch of the search, which is many r²SCAN relaxations and elastic bands, in our DFT code, 6 runs (73 to 271 atoms): 97 to 6,730 s each on 16 vCPUs (AMD EPYC).", "r²SCAN single point, in our DFT code, 2 runs (73 atoms): 17 to 18 s each on 16 vCPUs (AMD EPYC).", "r²SCAN single point, at the higher cutoff and on the finer mesh, in our DFT code, 5 runs (271 atoms): 304 to 375 s each on 16 vCPUs (AMD EPYC).", "relaxations in r²SCAN and then in HSE06, in our DFT code, 2 runs (73 atoms): 59 to 64 s each on 16 vCPUs (AMD EPYC).", "elastic bands in r²SCAN and then in HSE06, with their ends' relaxations, in our DFT code, 3 runs (73 atoms): 341 to 787 s each on 16 vCPUs (AMD EPYC).", "HSE06 single point, in our DFT code (73 atoms): 37 s on 16 vCPUs (AMD EPYC).", "r²SCAN single points that test a closed shell against spin-polarised states, in our DFT code, 2 runs (73 to 271 atoms): 52 to 682 s each on 16 vCPUs (AMD EPYC).", "r²SCAN and HSE06 single points that test a closed shell against spin-polarised states, in our DFT code (73 atoms): 158 s on 16 vCPUs (AMD EPYC)."]}